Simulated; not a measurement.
{"formula": "InGaTeO6", "space_group": "P-31c", "property": "large polarons", "method": {"name": "r²SCAN, by Fröhlich's model and Feynman's solution of it, from the band masses, the Born charges and the vibrations at Γ", "program": "dft", "known_error": "In our tests on six simple semiconductors and halides, the electrons' coupling lay within 20% of the value that follows from measurements in five (listed by Devreese, arXiv:cond-mat/0004497) and was half of it in CuCl (whose measured phonon we took from memory), and holes, edges of d or f bands and compounds of Pb, Bi or Po weren't tested."}, "notes": ["Spin–orbit coupling is left out. Where an edge is made of the levels of In or Te, other than s levels, it can change that carrier's mass severalfold, and the other values change with the mass.", "Masses are in electron masses, at the polar phonons' energy from each band edge, and α is the Fröhlich coupling. The model leaves out short-range forces, which can trap a carrier whatever its α.", "Here k is in the reciprocal vectors of the cell that is given.", "The remaining notes are on the crystal's structure and ground state.", "The gap of an oxide of Zn, Cd, In or tetravalent Sn in r²SCAN is often half the real one."], "structure": {"cell": {"a": 5.081, "c": 9.195}, "sites": [["In", "2b", 0, 0, 0], ["Ga", "2c", "1/3", "2/3", 0.25], ["Te", "2d", "2/3", "1/3", 0.25], ["O", "12i", 0.0073, 0.36, 0.6351]], "relaxed_in": "r²SCAN", "starting_structure": "a calculated one from the Alexandria database"}, "values": {"electron_frohlich_coupling": 1.21, "electron_polaron_binding_meV": 81, "electron_polaron_mass_m_e": 0.32, "hole_frohlich_coupling": null, "hole_polaron_binding_meV": null, "hole_polaron_mass_m_e": null, "mean_longitudinal_polar_phonon_meV": 66}, "ground_state": {"method": "r²SCAN", "program": "dft", "energy_above_hull_meV_per_atom": 14, "magnetic_order": "none"}, "notes_on_the_results": {"notes": ["ε∞ is 3.98 and ε₀ is 11.3, and 1/ε∞ − 1/ε₀, as a mean over directions, is 0.163. The longitudinal polar modes that screen most lie between 25 and 93 meV. One mean stands for them only roughly.", "Electrons, at Γ: the conductivity mass is 0.26, and α uses ⟨√m⟩² = 0.25. Summed over the polar modes, α is 1.21, and with a mean phonon of 66 meV the length √(ħ/2mω) is 15.1 Å. The polaron is bound by 81.3 meV, and its mass is 0.32.", "Holes, at a point near k = (0.63, −0.29, 0.33): the conductivity mass is 6.6, and α uses ⟨√m⟩² = 8.7. Summed over the polar modes, α is 6.87, and with a mean phonon of 68 meV the length √(ħ/2mω) is 2.5 Å. The polaron is bound by 539 meV, and its mass is 160. With the band's anisotropy, the coupling adds to the polaron's mass, to first order, as α = 9.94 would in a round band. By direction and band, the masses run from about 1.4 to 23 or more, so one mass stands for them only roughly. The polaron's binding and mass are unsure, since so strongly coupled a carrier may well trap itself and hop, which a large polaron's model doesn't describe. Many carriers would lie further from the edge than the band was followed, so the conductivity mass and the polaron's mass are rough. None of these numbers for the holes counts as a value, since in r²SCAN another valley at M, or a flat stretch of the band, lies within 0.05 eV of their edge, and the model leaves that out.", "Each band within 0.12 eV of an edge is calculated out to 0.4 Å⁻¹ from it, and interpolated smoothly between the calculated directions. The conductivity mass is from the carriers' mean squared speed in those bands, by Boltzmann's weights. Their kT is set to two fifths of the phonons' energy, so that a parabolic band's current would be carried at that energy.", "For the coupling and the range of masses, a band is taken as a parabola in each direction, which understates α and the polaron's mass where it flattens further out. Where it doesn't reach the phonons' energy, the parabola is fitted where it comes nearest to that, and is rough. In the coupling, a split-off band counts by its Boltzmann factor at 300 K, or is left out if it's over 0.04 eV away and flat in some direction. A polaron's mass is the conductivity mass times the factor that Feynman's whole solution gives for the ellipsoid that best fits its band."]}, "run_times": {"this_property": ["r²SCAN DFPT Γ-point phonons, permittivity and Born charges with their ground state (18 atoms, 75 k-points, further k-points of its own for the field's response): 48 s on 16 vCPUs (AMD EPYC).", "r²SCAN single point with band energies, 4 runs (18 atoms, 48 k-points): from 7 s (bands at 1 k-point) to 13 s (bands at 56 k-points) on 4 vCPUs, summing to 39 s.", "r²SCAN single point with band energies (18 atoms, 48 k-points, bands at 393 k-points): 63 s on 16 vCPUs (Intel Xeon).", "Together these used 32 vCPU-minutes."]}}